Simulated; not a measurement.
{"formula": "C24H31KN4O16", "space_group": "P-1", "property": "spin–orbit splittings at the band edges", "method": {"name": "r²SCAN with spin–orbit coupling", "program": "dft", "known_error": "In our tests on 11 semiconductors with no atom heavier than tellurium, r²SCAN's split-off energies were typically 5% under the measured ones (in Carrier and Wei, arXiv:cond-mat/0403409), while its gaps are usually too narrow, and its spin splittings have had only one test against measurement (Sakano et al., arXiv:1205.3005)."}, "notes": ["The bands, and so the gap, were made self-consistent with spin–orbit coupling, with no atom moved.", "The crystal has an inversion, which with time reversal keeps every level twofold, so no band's spins are split.", "Coordinates of k are in the reciprocal axes of the conventional cell.", "The remaining notes are on the crystal's structure and ground state.", "The gap in r²SCAN+rVV10 is typically 20 to 30% too narrow, by our tests."], "structure": {"cell": {"a": 7.216, "b": 10.307, "c": 10.088, "alpha": 82.68, "beta": 71.61, "gamma": 85.05}, "sites": [["K", "1a", 0, 0, 0], ["C", "2i", 0.0394, 0.2919, 0.6156], ["C", "2i", 0.052, 0.1875, 0.5319], ["C", "2i", 0.1436, 0.722, 0.8007], ["C", "2i", 0.1476, 0.4021, 0.5646], ["C", "2i", 0.1648, 0.3141, 0.0311], ["C", "2i", 0.1796, 0.2053, 0.3915], ["C", "2i", 0.2612, 0.8274, 0.7008], ["C", "2i", 0.2767, 0.41, 0.4299], ["C", "2i", 0.2921, 0.312, 0.3424], ["C", "2i", 0.3527, 0.2433, 0.9579], ["C", "2i", 0.4227, 0.0187, 0.691], ["C", "2i", 0.4827, 0.1041, 0.7785], ["O", "2i", 0.0361, 0.2198, 0.1201], ["O", "2i", 0.0473, 0.9159, 0.4215], ["O", "2i", 0.1266, 0.8197, 0.1732], ["O", "2i", 0.1483, 0.6078, 0.1922], ["O", "2i", 0.311, 0.1606, 0.8695], ["O", "2i", 0.3279, 0.9091, 0.7782], ["O", "2i", 0.3628, 0.6147, 0.4489], ["O", "2i", 0.4595, 0.4883, 0.7265], ["N", "2i", 0.0869, 0.7127, 0.2408], ["N", "2i", 0.4006, 0.5188, 0.3809], ["H", "1b", 0, 0, 0.5], ["H", "2i", 0.0994, 0.3666, 0.9536], ["H", "2i", 0.1161, 0.6487, 0.74], ["H", "2i", 0.1365, 0.4779, 0.6317], ["H", "2i", 0.1919, 0.3865, 0.093], ["H", "2i", 0.1861, 0.1311, 0.323], ["H", "2i", 0.1699, 0.8862, 0.6445], ["H", "2i", 0.2233, 0.6727, 0.8709], ["H", "2i", 0.3228, 0.0751, 0.64], ["H", "2i", 0.3931, 0.3217, 0.2369], ["H", "2i", 0.3852, 0.7831, 0.6228], ["H", "2i", 0.4142, 0.1844, 0.0345], ["H", "2i", 0.4593, 0.3145, 0.8956], ["H", "2i", 0.4269, 0.819, 0.2907], ["H", "2i", 0.4301, 0.9533, 0.1607], ["H", "2i", 0.4476, 0.0137, 0.3914]], "relaxed_in": "r²SCAN+rVV10", "starting_structure": "a measured one from the Crystallography Open Database"}, "values": {"r²SCAN_gap_without_the_coupling_eV": 2.4, "r²SCAN_gap_with_the_coupling_eV": 2.4, "valence_top_at": "zone-boundary point k = (0.5, 0.5, 0)", "conduction_bottom_at": "zone-boundary point k = (0.5, 0.5, 0)", "valence_spin_splitting_meV": 0, "valence_spin_splitting_coefficient_α_eV_Å": 0, "conduction_spin_splitting_meV": 0, "conduction_spin_splitting_coefficient_α_eV_Å": 0}, "ground_state": {"method": "r²SCAN+rVV10", "program": "dft", "energy_above_hull_meV_per_atom": 407, "magnetic_order": "none"}, "notes_on_the_results": {"notes": ["Without the coupling, neither edge is a threefold level that lies clear of the other bands, so no split-off energy is given.", "The remaining notes are on the crystal's structure and ground state.", "Its volume ends 8% smaller than in the measured structure from which it began. The calculation leaves out thermal and zero-point expansion."]}, "run_times": {"this_property": ["r²SCAN single point, 2 runs (76 atoms): 11 s (18 k-points) and 28 s (60 k-points) on 16 vCPUs (AMD EPYC).", "r²SCAN single point with band energies, 3 runs (76 atoms, 18 k-points): from 14 s (bands at 15 k-points) to 35 s (bands at 62 k-points) on 16 vCPUs (AMD EPYC), summing to 72 s.", "r²SCAN+SOC single point with band energies (76 atoms, 18 k-points, with a search for the band edges over many further k-points): 39 s on 16 vCPUs (AMD EPYC).", "Together these used 40 vCPU-minutes."]}}